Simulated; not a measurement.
{"formula": "TlLuTe2", "space_group": "R-3m", "property": "point defect", "of": {"defect": "Tl on Lu's site"}, "method": {"name": "HSE06 supercell at one k-point, with the atoms held where r²SCAN+rVV10 left them after a search in PBEsol, and corrected for its size", "program": "VASP 6.6.1, with our DFT code for the band gap and the permittivities, and pydefect 0.10.1 for the correction"}, "notes": ["Charges from +2 to −2 were calculated, in a supercell of 48 atoms whose images lie 12.1 Å apart. There, at one mean-value k-point, away from Γ, VASP relaxed twelve defect structures with PBEsol, and then, with r²SCAN+rVV10, the best at each charge that the defect held. A relaxation stops, often at its first step in the second functional, once it is predicted to gain under 4 meV more in the first or 8 meV in the second, and that gain is counted. One that runs out of steps may have up to 50 meV left. The size correction (after Kumagai and Oba) uses a static permittivity of 19 to 23 by axis.", "An electron that might trap itself beside it wasn't sought. Only the nearest neighbours are listed, so longer bonds may be left out.", "The remaining notes are on the crystal's structure and ground state.", "Without spin–orbit coupling, a narrow gap in r²SCAN+rVV10 of a compound of Sb, Te, Hg or Tl can be too wide as well as too narrow.", "With spin–orbit coupling a gap in r²SCAN+rVV10 is usually too narrow, so it needn't be nearer the real one than the gap without."], "caution": "Some of these results are doubtful; see the notes after them.", "values": {"host_band_gap_eV": 0.96, "stable_charges": null, "transition_levels": [{"charges": "0/-1", "above_valence_band_eV": null, "below_conduction_band_eV": null}, {"charges": "-1/-2", "above_valence_band_eV": null, "below_conduction_band_eV": null}]}, "structure": {"cell": {"a": 4.336, "c": 24.289}, "sites": [["Tl", "3a", 0, 0, 0], ["Lu", "3b", 0, 0, 0.5], ["Te", "6c", 0, 0, 0.2369]], "relaxed_in": "r²SCAN+rVV10", "starting_structure": "a calculated one from the Materials Project"}, "ground_state": {"method": "r²SCAN+rVV10", "program": "our DFT code", "energy_above_hull_meV_per_atom": 0, "magnetic_order": "none"}, "notes_on_the_results": {"notes": ["VASP then ran HSE06 on one of the defect's structures and on the perfect cell, with the atoms held. Those are the states that were stable in r²SCAN or might become so, and the hybrid hasn't tested any other charge. The valence-band top is the perfect cell's highest level, moved by r²SCAN's step from its k-point to the true top, and the gap of 1.0 eV is HSE06's by our DFT code. These values leave out spin–orbit coupling, which narrows the ground state's gap by 0.14 eV.", "As the Fermi level rises through the gap, the defect's charge seems to go from 0 to −1, then −2. (0/−1) isn't settled: at a charge of 0, a further hole may well be held like the one before it, but this method can't show by how much. (−1/−2) isn't settled: at a charge of −1, its hole might trap itself in so polar a crystal, and no distortion that would trap it was calculated. It isn't known whether the defect can turn positive.", "Counting from the valence-band top, the study from r²SCAN+rVV10's energies, in the same gap, has (0/−1) not settled; (−1/−2) not settled. Not all of that study's levels are settled.", "At a charge of −2, it has 6 Te at 3.26 Å, where Lu had 6 Te at 3.03 Å."], "on_the_method": {"known_error": "This sort of defect wasn't checked systematically, but donors' levels deeper than 0.1 eV were 0.3 eV from measured ones on average, and anion vacancies' 0.5 eV."}}, "run_times": {"this_property": ["Our DFT code, r²SCAN single point, 2 runs (4 atoms): 6 s (81 k-points) and 7 s (338 k-points) on 4 vCPUs.", "Our DFT code, r²SCAN single point with band energies, 2 runs (4 atoms, 196 k-points): 7 s (bands at 14 k-points) and 10 s (bands at 99 k-points) on 4 vCPUs.", "Our DFT code, HSE06 single point with band energies (4 atoms, 108 k-points, bands at 3 k-points): 43 s on 16 vCPUs (Intel Xeon).", "Our DFT code, r²SCAN single point with band energies (4 atoms, 196 k-points, bands at 4 k-points): 11 s on 4 vCPUs (Intel Xeon).", "Our DFT code, r²SCAN DFPT Γ-point phonons, permittivity and Born charges with their ground state (4 atoms, 108 k-points, 256-point k-mesh for the density and further k-points of its own for the field's response): 3.2 min on 4 vCPUs (Intel Xeon).", "pydefect, finite-size charge corrections, 11 runs: 2 s each on 4 vCPUs (AMD EPYC), summing to 22 s.", "Its runs, timed or not, include those on the perfect crystal, and the semilocal search for the defect's structures."]}}